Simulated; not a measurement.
{"formula": "Ba3Y2O5Cl2", "space_group": "I4/mmm", "property": "orbital make-up of the electronic states", "method": {"name": "r²SCAN, with Löwdin's projections of the states", "program": "our DFT code", "known_error": "In our tests on 61 crystals, our DFT code and VASP agreed within 0.05 eV on a centre and 1 point on a share nine times in ten, but another choice of orbitals often changes a share by 10 to 60% of itself, and typically moves a centre by 0.1 eV, or by 0.3 for an early metal's d and 0.7 for a metal's p."}, "notes": ["Our DFT code projects the states on free atoms' orbitals, made orthogonal by Löwdin's method, and our own script averages over energy, so counts and shares are approximate.", "A shell's centre is the mean energy of the middle 80% of its filled states, over all its element's atoms, and its marks are the means around their 10% and 90% points. Its count includes its share of the bonds, so a formally empty shell has one too.", "What a shell has below the lowest energy that is counted, as in the 2s bands of N, O and F, is left out, so its count can be short.", "Energies are from the valence-band top, and states are counted down to −12 eV, or −17 for Ba 5p. A shell may have gaps between its marks, so its centre is a mean and needn't be a level. Weight in a distant band can pull a mark far out, and the centre too.", "The shares of the highest filled and the lowest empty state are means over any states that are degenerate with them. Those within 0.3 eV can differ, since a flatter band nearby can outweigh that state.", "The rest of the states lies in shells that aren't named, such as most elements' outer s, or in no orbital, as between the atoms. Most metals' empty p shells aren't projected on, so their neighbours' counts and shares take in part of that weight.", "The empty d shell of Ba is projected on for the shares, and not for the counts.", "The d shells of Ba and Y are wide enough to take in part of the neighbours' states, so their weight in the filled states can be too high.", "These states are calculated without spin–orbit coupling, which would split Ba 5p.", "The remaining notes are on the crystal's structure and ground state.", "The gap in r²SCAN is typically 20 to 30% too narrow, by our tests."], "values": {"filled_shells": {"Ba 5p": {"electrons_per_atom": 5.9, "centre_eV": -11.21, "lower_mark_eV": -12.0, "upper_mark_eV": -10.7}, "Y 4d": {"electrons_per_atom": 1.4, "centre_eV": -1.81, "lower_mark_eV": -3.9, "upper_mark_eV": -1.0}, "O 2p": {"electrons_per_atom": 5.1, "centre_eV": -1.15, "lower_mark_eV": -2.1, "upper_mark_eV": -0.3}, "Cl 3p": {"electrons_per_atom": 5.7, "centre_eV": -2.69, "lower_mark_eV": -3.3, "upper_mark_eV": -1.9}}, "shares_within_0.3_eV_of_the_valence_band_top_percent": {"O 2p": 91, "Ba 5d": 2, "Y 4d": 2, "Cl 3p": 1, "the rest": 3}, "shares_within_0.3_eV_of_the_conduction_band_bottom_percent": {"Ba 5d": 89, "O 2p": 2, "Y 4d": 1, "the rest": 8}, "shares_of_the_highest_filled_state_percent": {"O 2p": 93, "Cl 3p": 2, "Y 4d": 1, "the rest": 4}, "shares_of_the_lowest_empty_state_percent": {"Ba 5d": 90, "Y 4d": 1, "the rest": 9}}, "structure": {"cell": {"a": 4.421, "c": 24.933}, "sites": [["Ba", "2a", 0, 0, 0], ["Ba", "4e", 0, 0, 0.1617], ["Y", "4e", 0, 0, 0.4145], ["O", "2b", 0, 0, 0.5], ["O", "8g", 0, 0.5, 0.0968], ["Cl", "4e", 0, 0, 0.2947]], "relaxed_in": "r²SCAN", "starting_structure": "a calculated one from the Open Quantum Materials Database"}, "ground_state": {"method": "r²SCAN", "program": "our DFT code", "energy_above_hull_meV_per_atom": 0, "magnetic_order": "none"}, "notes_on_the_results": {"notes": ["The highest energy at which Ba 5p holds most of the states is −10.62 eV, and the next band begins 7.20 eV above that."]}, "run_times": {"this_property": ["Our DFT code, r²SCAN single point with density of states, 2 runs (12 atoms, 6×6×6 k-mesh, 13×13×13 k-mesh for the density of states): 40 to 44 s each on 16 vCPUs (Intel Xeon).", "Of these, the runs added for the analysis of the shells (methods run: r²SCAN) used 12 vCPU-minutes.", "Of these, the runs added for the analysis of the band edges (methods run: r²SCAN) used 11 vCPU-minutes.", "A calculation may also rest on runs that weren't added for it."]}}